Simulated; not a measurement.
{"formula": "HfMnB4", "space_group": "Cmmm", "property": "magnetic ground state among collinear orders", "method": {"name": "r²SCAN", "program": "dft", "known_error": "On metals of V to Ni other than oxides and halides in our tests, it told rightly whether a magnet has a net moment or is an antiferromagnet in 82 of 96, made strong magnets' net moments 14% too large on average, and gave moments to 13 of 22 that have no magnetic order. Its competing phases and elements may have used any of our builds. Put on one zero, their energies agreed within 0.13 meV per atom in nine of ten, but about one magnetic run in fifty ended in another state."}, "notes": ["The moments are spins alone, and a site's is that within a sphere whose radius is about 0.4 of its atom's shortest bond.", "The values with spin–orbit coupling rest on a further run, with no atom moved and the spins started along c. All the others leave it out.", "Plain r²SCAN's moments in the antiferromagnetic metals that we tested were about right where the measured ones are large, but 1 to 2 μB too high where those are about 2 μB or less. Plain r²SCAN also gives moments, small or large, to many metals that have no magnetic order."], "caution": "Some of these results are doubtful; see the notes after them.", "structure": {"cell": {"a": 7.12, "b": 9.071, "c": 3.257}, "sites": [["Hf", "4i", 0, 0.2004, 0], ["Mn", "4g", 0.3249, 0, 0], ["B", "4h", 0.1207, 0, 0.5], ["B", "4j", 0, 0.406, 0.5], ["B", "8q", 0.2244, 0.3417, 0.5]], "relaxed_in": "r²SCAN", "starting_structure": "a calculated one, made by putting other elements into a structure from the Materials Project or the Crystallography Open Database and relaxing it with the learned potential PET-OMat"}, "values": {"magnetic_order": "antiferromagnetic", "kind_of_order_is_decided_in_this_method": true, "net_moment_μB_per_formula_unit": 0.0, "site_moments_μB": {"Mn": [1.74, -1.74]}, "with_spin_orbit": {"sizes_of_spin_moments_μB": {"Mn": 1.74}}, "without_it_on_the_same_k_points": {"sizes_of_spin_moments_μB": {"Mn": 1.74}}, "list_of_orders": [{"order": "the ground state's order (spins opposed in none of the Mn–Mn pairs at 2.51 Å, all at 3.22 Å, all at 4.64 Å and half at 4.69 Å)", "energy_meV_per_magnetic_atom": -17.2}, {"order": "spins opposed in none of the Mn–Mn pairs at 2.51 Å, all at 3.22 Å, none at 4.64 Å and all at 4.69 Å", "energy_meV_per_magnetic_atom": -6.0}, {"order": "parallel spins", "energy_meV_per_magnetic_atom": 0}, {"order": "spins opposed in none of the Mn–Mn pairs at 2.51 Å, all at 3.22 Å, none at 4.64 Å and none at 4.69 Å", "energy_meV_per_magnetic_atom": 7.3}, {"order": "spins opposed in all of the Mn–Mn pairs at 2.51 Å, none at 3.22 Å, none at 4.64 Å and half at 4.69 Å", "energy_meV_per_magnetic_atom": 50}]}, "ground_state": {"method": "r²SCAN", "program": "dft", "energy_above_hull_meV_per_atom": 34}, "notes_on_the_results": {"notes": ["By their coarse meshes of k-points, the list's energies can be several meV off.", "Spins are parallel out to 2.49 Å, and opposed in all of the Mn–Mn pairs at 3.26 Å and in all at 4.10 Å. The spins form (111) layers 1.0 to 1.8 Å apart, two up and two down.", "This is the lowest state found from 18 collinear starts. The list's distances and energies, per Mn, are from rougher runs with fewer k-points, on the structure relaxed from parallel spins. With the two compared states relaxed and with the full k-points, this state lies 29 meV per Mn below parallel spins. The list leaves out further states, from +9.4 up."]}}